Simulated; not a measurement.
{"formula": "Ba2BiScO5", "space_group": "Cmc2_1", "property": "dielectric response", "method": {"name": "r²SCAN perturbation theory, at 0 K", "program": "dft", "known_error": "In our tests of r²SCAN on salts of Pb or Bi, without spin–orbit coupling, no electronic permittivity under 10 was compared with a measurement."}, "notes": ["r²SCAN can greatly overstate the polar distortion of a salt of Pb or Bi, and the frequencies and the static permittivity may then be well off.", "The indices and the reflectance, at normal incidence, hold well below the gap and above the vibrations, and the polarisability is by Clausius and Mossotti's relation. A single permittivity is a mean over directions, and the single index and the reflectance follow from the mean electronic permittivity. The principal indices are listed lowest first, and the birefringence is their spread.", "Tensors have x along a and y in the plane of a and b, and a Born tensor is that of the atom at its site's listed position, with a row for each direction of the field. An element's sites are numbered in the structure's order.", "The listed frequencies are harmonic, at Γ and transverse, with each degenerate set given once, and a negative one is imaginary. Stability away from Γ wasn't calculated.", "The remaining notes are on the crystal's structure and ground state.", "With spin–orbit coupling a gap in r²SCAN is usually too narrow, so it needn't be nearer the real one than the gap without."], "caution": "Some of these results are doubtful; see the notes after them.", "structure": {"cell": {"a": 3.636, "b": 15.029, "c": 11.19}, "sites": [["Ba", "4a", 0, 0.1057, 0], ["Ba", "4a", 0, 0.1351, 0.3874], ["Bi", "4a", 0, 0.2118, 0.6801], ["Sc", "4a", 0, 0.4712, 0.2291], ["O", "4a", 0, 0.0655, 0.6557], ["O", "4a", 0, 0.286, 0.0397], ["O", "4a", 0, 0.3293, 0.3048], ["O", "4a", 0, 0.3995, 0.6796], ["O", "4a", 0, 0.4932, 0.8986]], "relaxed_in": "r²SCAN", "starting_structure": "a calculated one from the Alexandria database"}, "values": {"static_permittivity": null, "electronic_permittivity": 4.68, "ionic_permittivity": null, "refractive_index": 2.16, "principal_refractive_indices": [2.071, 2.15, 2.263], "birefringence": 0.192, "reflectance_below_the_gap": 0.135, "electronic_polarisability_Å3_per_formula_unit": 20.1, "static_permittivity_tensor": null, "electronic_permittivity_tensor": [[5.12, 0, 0], [0, 4.62, 0], [0, 0, 4.29]], "born_charges_e": [{"site": "Ba1", "mean": 2.78, "tensor": [[2.71, 0, 0], [0, 2.57, 0.12], [0, 0.33, 3.07]]}, {"site": "Ba2", "mean": 2.77, "tensor": [[2.87, 0, 0], [0, 2.71, 0.11], [0, 0.34, 2.73]]}, {"site": "Bi", "mean": 4.22, "tensor": [[6.16, 0, 0], [0, 3.83, -0.38], [0, -0.44, 2.66]]}, {"site": "Sc", "mean": 3.38, "tensor": [[2.98, 0, 0], [0, 4.22, 0.01], [0, 0.12, 2.96]]}, {"site": "O1", "mean": -2.43, "tensor": [[-2.68, 0, 0], [0, -3.17, 0.12], [0, 0.06, -1.43]]}, {"site": "O2", "mean": -2.8, "tensor": [[-3.97, 0, 0], [0, -1.72, 0], [0, 0.08, -2.72]]}, {"site": "O3", "mean": -2.72, "tensor": [[-3.76, 0, 0], [0, -2.19, -0.02], [0, -0.45, -2.22]]}, {"site": "O4", "mean": -2.75, "tensor": [[-2.01, 0, 0], [0, -3.86, -0.27], [0, -0.41, -2.37]]}, {"site": "O5", "mean": -2.46, "tensor": [[-2.3, 0, 0], [0, -2.39, 0.02], [0, 0.2, -2.68]]}], "infrared_active_frequencies_cm-1": [-125, 56, 60, 67, 74, 78, 83, 93, 107, 111, 115, 123, 123, 157, 175, 176, 184, 185, 205, 216, 223, 231, 240, 250, 250, 274, 292, 325, 337, 350, 376, 388, 391, 399, 442, 444, 455, 495, 526, 527, 568, 612], "permittivity_that_each_adds": null, "other_optical_frequencies_cm-1": [-112, 50, 66, 87, 171, 203, 251, 318, 527], "highest_polar_longitudinal_frequency_cm-1": 628}, "ground_state": {"method": "r²SCAN", "program": "dft", "energy_above_hull_meV_per_atom": 99, "magnetic_order": "none"}, "notes_on_the_results": {"notes": ["The static permittivity is too unsure to count as a result. A vibration at Γ is imaginary, at 125i cm⁻¹, so in r²SCAN the crystal would distort, unless zero-point motion or heat holds it. The ions' response holds only at a minimum. Moving the atoms along the vibration at 125i cm⁻¹ would lower the space group to Cc. From the electrons and the real vibrations alone, the static permittivity would be 27.9 along a, 19.2 along b and 18.3 along c, with a mean of 21.8. That leaves out a polar vibration that came out imaginary or at zero, so a real crystal's value may be far higher for a field along that vibration's dipole.", "The lowest optical vibration's kinetic energy is 62% O and 33% Bi, and the highest one's 76% O and 23% Sc.", "By site, the lowest vibration's kinetic energy is 35% O2, 33% Bi and 26% O3.", "The remaining notes are on the crystal's structure and ground state.", "Without spin–orbit coupling, a wide gap in r²SCAN of an oxide of Bi is typically within about 10% of the measured edge of absorption."]}, "run_times": {"this_property": ["r²SCAN DFPT Γ-point phonons, permittivity and Born charges with their ground state (18 atoms, 81 k-points, further k-points of its own for the field's response): 2.5 min on 16 vCPUs (Intel Xeon)."]}}